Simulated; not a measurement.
{"series": "A free film of a compound in the phase cubic (Fm-3m) with (111) faces, 5 layers of cations thick, at its crystal's own lattice, with 2 × (H2O taken up) on each face of the cell", "what_changes": "the compound", "about": "These values are gathered from the members' own records, and the series may have further members that aren't given here. A pair of members is compared in the methods that have both. The methods disagree on it if two put it in opposite orders, each by more than any stated margin, and it's otherwise too close to tell if one is within that margin. Signs are counted likewise. A percentage is null where the mean size is within the margin. Agreement between methods doesn't show that they're right.", "quantities": [{"quantity": "the film's energy over the compound's usual crystal, against free H2O at 0 K, in meV per cation", "methods_and_checks": ["Single points, in VASP unless another code is named, on r²SCAN+rVV10 structures that the learned potential PET-MAD searched, at 0 K with static nuclei. One-shot HSE06 is HSE06's energy and levels on r²SCAN+rVV10's orbitals, without self-consistency. r²SCAN+rVV10's adsorption energies of water, with no vibrations, against 10 heats measured on oxides' powders: 39% off on average (our mark is 25%), and 10 are too large in size; the changes between them are 59% off (mark 50%), and 26 of 33 go the right way. This missed our marks. r²SCAN+rVV10's adsorption energies of water and ammonia, with no vibrations, against 6 from thermal desorption off single faces of TiO2 and MgO: 24% off on average (our mark is 25%), and 5 are too large in size; the changes between them are 40% off (mark 50%), and 6 of 6 go the right way. This met our marks. r²SCAN+rVV10's surface energies with water, against 7 measured on powders: 62% off on average (our mark is 25%), and 0 are too large in size; the changes between them are 92% off (mark 50%), and 13 of 17 go the right way. This missed our marks. A search with twice the effort, from another seed, found a lower form, by over 0.02 J/m², in 3 of 34 films with an ending or moved ions that keep their phase. The largest gain was 0.09 J/m², or 8% of their mean surface energy. The records give the forms so found, but a film with no such start may have missed as much."], "members": [{"member": "HfO2", "note": "It has left its phase, as it was cut.", "r²SCAN+rVV10": 233.1, "r²SCAN": 205.4, "PBEsol": 187.8, "LDA": 159.6, "one-shot HSE06": 204.2}, {"member": "ZrO2", "note": "It has left its phase, as it was cut, and its middle fits the tetragonal (P4₂/nmc) crystal.", "r²SCAN+rVV10": 169.3, "r²SCAN": 143.7, "PBEsol": 148.1, "LDA": 131.9, "one-shot HSE06": 162.2}], "agreement": {"margin": 3.0, "all methods": {"on_each_member's_sign": {"agree": 2, "disagree": 0}, "on_each_pair's_order": {"agree": 1, "disagree": 0}}, "r²SCAN against r²SCAN+rVV10": {"on_each_member's_sign": {"agree": 2, "disagree": 0}, "on_each_pair's_order": {"agree": 1, "disagree": 0}, "mean_difference": -26.7, "mean_absolute_difference_as_percent_of_the_mean_size": 13.2, "mean_absolute_difference_in_changes_between_members_as_percent_of_their_mean_size": 3.3}, "PBEsol against r²SCAN+rVV10": {"on_each_member's_sign": {"agree": 2, "disagree": 0}, "on_each_pair's_order": {"agree": 1, "disagree": 0}, "mean_difference": -33.2, "mean_absolute_difference_as_percent_of_the_mean_size": 16.5, "mean_absolute_difference_in_changes_between_members_as_percent_of_their_mean_size": 37.8}, "LDA against r²SCAN+rVV10": {"on_each_member's_sign": {"agree": 2, "disagree": 0}, "on_each_pair's_order": {"agree": 1, "disagree": 0}, "mean_difference": -55.5, "mean_absolute_difference_as_percent_of_the_mean_size": 27.6, "mean_absolute_difference_in_changes_between_members_as_percent_of_their_mean_size": 56.6}, "one-shot HSE06 against r²SCAN+rVV10": {"on_each_member's_sign": {"agree": 2, "disagree": 0}, "on_each_pair's_order": {"agree": 1, "disagree": 0}, "mean_difference": -18.0, "mean_absolute_difference_as_percent_of_the_mean_size": 8.9, "mean_absolute_difference_in_changes_between_members_as_percent_of_their_mean_size": 34.2}}}, {"quantity": "the film's gap, in eV", "methods_and_checks": ["Single points, in VASP unless another code is named, on r²SCAN+rVV10 structures that the learned potential PET-MAD searched, at 0 K with static nuclei. One-shot HSE06 is HSE06's energy and levels on r²SCAN+rVV10's orbitals, without self-consistency. The crystals' ionisation energies in HSE06, one-shot or self-consistent, against 9 from photoemission on oxides and GaN: 7% off on average (our mark is 10%), and 3 are too large in size; the changes between them are 71% off (mark 50%), and 24 of 27 go the right way. This missed our marks. A search with twice the effort, from another seed, found a lower form, by over 0.02 J/m², in 3 of 34 films with an ending or moved ions that keep their phase. The largest gain was 0.09 J/m², or 8% of their mean surface energy. The records give the forms so found, but a film with no such start may have missed as much. With hydrogen on the faces, the levels depend on which of several nearly tied arrangements is lowest. In 33 of our first 94 watered films with several forms, those within 0.1 eV of each other differed by over 0.5 eV in the vacuum's step, and by up to 1.9 eV, or 30% of an ionisation energy. One-shot gaps are wider than self-consistent ones by 10% in TiO2, 32% in CeO2, and within 5% of them in our other compounds that had both."], "members": [{"member": "HfO2", "note": "It has left its phase, as it was cut.", "r²SCAN+rVV10": 4.04, "one-shot HSE06": 5.35}, {"member": "ZrO2", "note": "It has left its phase, as it was cut, and its middle fits the tetragonal (P4₂/nmc) crystal.", "r²SCAN+rVV10": 4.7, "one-shot HSE06": 6.0}], "agreement": {"margin": 0.05, "one-shot HSE06 against r²SCAN+rVV10": {"on_each_member's_sign": {"agree": 2, "disagree": 0}, "on_each_pair's_order": {"agree": 1, "disagree": 0}, "mean_difference": 1.3, "mean_absolute_difference_as_percent_of_the_mean_size": 29.9, "mean_absolute_difference_in_changes_between_members_as_percent_of_their_mean_size": 1.5}}}, {"quantity": "the energy of the change from the bare film, against free H2O at 0 K, in eV for each (H2O taken up)", "methods_and_checks": ["Single points, in VASP unless another code is named, on r²SCAN+rVV10 structures that the learned potential PET-MAD searched, at 0 K with static nuclei. One-shot HSE06 is HSE06's energy and levels on r²SCAN+rVV10's orbitals, without self-consistency. r²SCAN+rVV10's adsorption energies of water, with no vibrations, against 10 heats measured on oxides' powders: 39% off on average (our mark is 25%), and 10 are too large in size; the changes between them are 59% off (mark 50%), and 26 of 33 go the right way. This missed our marks. r²SCAN+rVV10's adsorption energies of water and ammonia, with no vibrations, against 6 from thermal desorption off single faces of TiO2 and MgO: 24% off on average (our mark is 25%), and 5 are too large in size; the changes between them are 40% off (mark 50%), and 6 of 6 go the right way. This met our marks. r²SCAN+rVV10's surface energies with water, against 7 measured on powders: 62% off on average (our mark is 25%), and 0 are too large in size; the changes between them are 92% off (mark 50%), and 13 of 17 go the right way. This missed our marks. A search with twice the effort, from another seed, found a lower form, by over 0.02 J/m², in 3 of 34 films with an ending or moved ions that keep their phase. The largest gain was 0.09 J/m², or 8% of their mean surface energy. The records give the forms so found, but a film with no such start may have missed as much."], "members": [{"member": "HfO2", "note": "It has left its phase, as it was cut.", "r²SCAN+rVV10": -1.697, "r²SCAN": -1.634, "PBEsol": -1.509, "LDA": -1.816, "one-shot HSE06": -1.516}, {"member": "ZrO2", "note": "It has left its phase, as it was cut, and its middle fits the tetragonal (P4₂/nmc) crystal.", "r²SCAN+rVV10": -1.62, "r²SCAN": -1.567, "PBEsol": -1.4, "LDA": -1.577, "one-shot HSE06": -1.409}], "agreement": {"margin": 0.03, "all methods": {"on_each_member's_sign": {"agree": 2, "disagree": 0}, "on_each_pair's_order": {"agree": 1, "disagree": 0}}, "r²SCAN against r²SCAN+rVV10": {"on_each_member's_sign": {"agree": 2, "disagree": 0}, "on_each_pair's_order": {"agree": 1, "disagree": 0}, "mean_difference": 0.058, "mean_absolute_difference_as_percent_of_the_mean_size": 3.5, "mean_absolute_difference_in_changes_between_members_as_percent_of_their_mean_size": 13.0}, "PBEsol against r²SCAN+rVV10": {"on_each_member's_sign": {"agree": 2, "disagree": 0}, "on_each_pair's_order": {"agree": 1, "disagree": 0}, "mean_difference": 0.204, "mean_absolute_difference_as_percent_of_the_mean_size": 12.3, "mean_absolute_difference_in_changes_between_members_as_percent_of_their_mean_size": 41.6}, "LDA against r²SCAN+rVV10": {"on_each_member's_sign": {"agree": 2, "disagree": 0}, "on_each_pair's_order": {"agree": 1, "disagree": 0}, "mean_difference": -0.038, "mean_absolute_difference_as_percent_of_the_mean_size": 4.9, "mean_absolute_difference_in_changes_between_members_as_percent_of_their_mean_size": 210.4}, "one-shot HSE06 against r²SCAN+rVV10": {"on_each_member's_sign": {"agree": 2, "disagree": 0}, "on_each_pair's_order": {"agree": 1, "disagree": 0}, "mean_difference": 0.196, "mean_absolute_difference_as_percent_of_the_mean_size": 11.8, "mean_absolute_difference_in_changes_between_members_as_percent_of_their_mean_size": 39.0}}}]}